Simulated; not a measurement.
{"formula": "CaMg6Zn6", "space_group": "P6/mmm", "property": "relaxed structure and formation energy", "method": {"name": "r²SCAN", "program": "dft", "known_error": "On alloys and other crystals with few anions or none in our tests, it missed measured formation enthalpies by 0.05 eV per atom and volumes by 1.5% on average. Its competing phases and elements may have used any of our builds. Put on one zero, their energies agreed within 0.13 meV per atom in nine of ten, but about one magnetic run in fifty ended in another state."}, "notes": ["A learned potential took the relaxation's first steps, and DFT finished it. No distortion of lower symmetry was looked for, except any that an order of spins or orbitals brings, so the crystal may be unstable against one.", "The hull is built from a list of measured and predicted phases of these elements, in the same method. Most of those were relaxed by a learned potential and then loosely by DFT, which in a few left the potential's cell as it was.", "The states at the Fermi level are averaged over about 0.1 eV.", "A label such as Mg1 counts that element's sites, in the structure's order.", "The formation energy is relative to fcc Ca, hcp Mg and hcp Zn."], "values": {"formation_energy_eV_per_atom": -0.136, "energy_above_hull_meV_per_atom": 24, "cohesive_energy_eV_per_atom": 1.77, "band_gap_eV": 0.0, "states_at_fermi_level_per_eV_per_atom": 0.3, "unenhanced_sommerfeld_coefficient_mJ_per_K2_per_mol_of_atoms": 0.71, "density_g_per_cm3": 3.97, "volume_Å3_per_atom": 18.6, "magnetic_order": "none", "dimensions_of_bonding": 3, "is_polar": false, "nearest_neighbours_Å": {"Zn–Zn": 2.7, "Mg–Zn": 2.78, "Ca–Mg": 3.11}, "neighbours": {"Ca": "8 Mg (6 at 3.11 and 2 at 3.34 Å) and 12 Zn at 3.55 Å", "Mg1": "6 Zn at 2.78 Å, 3 Mg at 3.11 Å and 3 Ca at 3.11 Å", "Mg2": "6 Zn at 2.94 Å and 9 Mg (3 at 3.11 and 6 at 3.44 Å)", "Mg3": "6 Zn at 2.88 Å, 7 Mg (1 at 2.94 and 6 at 3.44 Å) and 1 Ca at 3.34 Å", "Zn": "4 Zn at 2.70 Å, 6 Mg (2 at 2.78, 2 at 2.88 and 2 at 2.94 Å) and 2 Ca at 3.55 Å [icosahedron]"}, "lowest_mixture_of_other_formulas": [{"formula": "CaMgZn5", "space_group": "Pnma", "share_of_atoms": 0.538, "formation_energy_eV_per_atom": -0.263, "structure_is_from": "Alexandria"}, {"formula": "Mg", "share_of_atoms": 0.346}, {"formula": "MgZn2", "space_group": "P6_3/mmc", "share_of_atoms": 0.115, "formation_energy_eV_per_atom": -0.165, "structure_is_from": "the Materials Project"}], "energy_above_that_mixture_meV_per_atom": 24}, "structure": {"cell": {"a": 5.39, "c": 9.609}, "sites": [["Ca", "1a", 0, 0, 0], ["Mg", "2c", "1/3", "2/3", 0], ["Mg", "2d", "1/3", "2/3", 0.5], ["Mg", "2e", 0, 0, 0.3471], ["Zn", "6i", 0.5, 0, 0.24]], "relaxed_in": "r²SCAN", "before_relaxation": {"source": "a calculated one from the Alexandria database", "space_group": "P6/mmm", "cell": {"a": 5.47, "c": 9.631}, "sites": [["Ca", "1a", 0, 0, 0], ["Mg", "2c", "1/3", "2/3", 0], ["Mg", "2d", "1/3", "2/3", 0.5], ["Mg", "2e", 0, 0, 0.345], ["Zn", "6i", 0.5, 0, 0.24]]}}, "notes_on_the_results": {"notes": ["Another structure of this formula, one from Alexandria in space group Immm, lies 14 meV per atom below the crystal. That structure has a formation energy of −0.150 eV per atom and 18.6 Å³ per atom, and is listed with 13 atoms in its primitive cell. On its own mesh of k-points, that structure's gap is zero in r²SCAN.", "No lower state came from starting with parallel spins."]}, "run_times": {"relaxation_and_ground_state": ["The learned potential PET-MAD, first guess at the structure, which DFT may not use (13 atoms): 10 s on 4 vCPUs (AMD EPYC).", "r²SCAN single point, 5 runs (13 atoms): from 9 s (196 k-points, light settings) to 17 s (196 k-points, spin-polarised, light settings) on 4 vCPUs (AMD EPYC), summing to 71 s.", "r²SCAN relaxation, 2 runs (13 atoms): 11 s (196 k-points, 5 steps) and 11 s (486 k-points, 4 steps) on 16 vCPUs (AMD EPYC).", "r²SCAN single point with band energies (13 atoms, 256 k-points, bands at 90 k-points): 10 s on 16 vCPUs (AMD EPYC).", "Together these used 14 vCPU-minutes."]}}